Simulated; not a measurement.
{"formula": "ScTi3Sn2N2", "space_group": "P3m1", "property": "optical response and colour of a metal", "method": {"name": "r²SCAN", "program": "dft", "known_error": "In our tests on 21 metals, its reflectance near 633 nm missed the measured one by 4 percentage points in the median, but by 19 to 28 in copper, TiN and AuAl₂, and in an earlier test by 38 in VN."}, "notes": ["The spectrum is that of independent particles, without local fields or spin–orbit coupling. The free electrons' damping isn't calculated, but taken as 0.1 eV. The transitions between bands are smeared by 0.1 eV, and their lifetimes, which would smooth peaks and dips, are left out.", "A reflectance is a flat surface's at normal incidence, and the colour is that of its mirror reflection in daylight. They and ε are means over polarisations. The film is free-standing and has that mean ε, and the sunlight is AM1.5G. The sphere is far smaller than the wavelength, and a value for a range is a mean over photon energy. The dip is the lowest clear local minimum from 390 to 750 nm, and its place is only rough.", "The lowest plasmon is taken as the first energy at which ε₁ rises through zero with an ε₂ under 2, or under 5 if that zero is sharp. The strongest peak of energy loss can lie far higher. Over 8 eV ε₁ often grazes zero, so the plasmon can be many eV wide, and another zero could have counted. Its energy hasn't been tested against measurement."], "values": {"unscreened_plasma_energy_of_free_electrons_eV": 4.32, "least_unscreened_plasma_energy_over_polarisations_eV": 2.08, "polarisation_of_plasmon_and_onset": "across c", "lowest_plasmon_eV": 15.11, "interband_onset_eV": null, "reflectance_percent": {"450 nm": 46, "550 nm": 52, "633 nm": 52, "650 nm": 52}, "permittivity_at_633_nm": {"ε1": 0.57, "ε2": 19}, "dip_in_reflectance": {"wavelength_nm": 400, "reflectance_percent": 42}, "interband_ε2": {"0.5 eV": 60, "0.75 eV": 37, "1 eV": 22, "1.25 eV": 24, "1.5 eV": 21, "2 eV": 18, "3 eV": 12, "5 eV": 9.9}, "colour_CIELAB": {"L*": 77, "a*": -2, "b*": 6, "C*": 6}, "sunlight_absorbed_by_an_opaque_piece_percent": 43, "daylight_through_a_10_nm_film_percent": 26, "width_of_hyperbolic_range_eV": 0.0, "absorption_of_a_small_sphere_in_water_um2_per_um3": {"400 to 700 nm": 17, "700 to 1350 nm": 6.0}, "mean_interband_ε2_from_800_to_2500_nm": 30}, "structure": {"cell": {"a": 3.182, "c": 13.685}, "sites": [["Sc", "1a", 0, 0, 0], ["Ti", "1a", 0, 0, 0.3475], ["Ti", "1b", "1/3", "2/3", 0.4988], ["Ti", "1b", "1/3", "2/3", 0.8329], ["Sn", "1a", 0, 0, 0.6669], ["Sn", "1b", "1/3", "2/3", 0.1792], ["N", "1c", "2/3", "1/3", 0.4228], ["N", "1c", "2/3", "1/3", 0.9123]], "relaxed_in": "r²SCAN", "starting_structure": "a calculated one from the Open Quantum Materials Database"}, "ground_state": {"method": "r²SCAN", "program": "dft", "energy_above_hull_meV_per_atom": 36, "magnetic_order": "none"}, "notes_on_the_results": {"notes": ["The free electrons' plasma energy is 4.32 eV (5.1 across c and 2.1 along c). The plasmon is given for light polarised across c, where the crystal conducts best. That polarisation's ε₁ first rises through zero at 2.93 eV, but with an ε₂ of 12 that is too damped to count as a plasmon. The lowest zero that is sharp, or has little loss, is the plasmon at 15.11 eV.", "For light polarised across c, the ε₂ of the transitions between bands is already over 1 at 0.3 eV, the lowest energy that is looked at, so no onset is given. A clear window, in which it stays under 1 just above the plasmon, is looked for only where the plasmon lies under 5 eV.", "At 633 nm, by axis, ε is −1.6 + 20i across c and 5.0 + 16i along c. Depending on the polarisation, it reflects 55% across c and 46% along c, a contrast of 9 points.", "The absorption of a small sphere of it in water has no strong, clear peak between 0.5 and 5 eV, but rises to 54 μm² per μm³ by 5 eV. The sphere's plasmon needs ε₁ near −3.5 and a small ε₂.", "From 0.46 eV to 2.33 eV, ε₁ is negative for one polarisation and positive for another, and that is the widest of several such stretches. But to count as hyperbolic it has to be larger in size than ε₂ in both, and no such range is 0.05 eV wide. Within that stretch it comes nearest at 1.18 eV, where ε is −8.2 + 26i across c and 7.3 + 23i along c."]}, "run_times": {"this_property": ["r²SCAN single point with independent-particle optics (8 atoms, 784 k-points, 102 bands, k·p interpolation between the k-points): 87 s on 4 vCPUs (AMD EPYC)."]}}